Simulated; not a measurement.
{"formula": "CoInAs", "space_group": "Pmn2_1", "property": "relaxed structure and formation energy", "method": {"name": "r²SCAN", "program": "dft", "known_error": "On compounds other than oxides and halides in our tests, it missed measured formation enthalpies by 0.06 eV per atom and volumes by 1.6% on average. Its competing phases and elements may have used any of our builds. Put on one zero, their energies agreed within 0.13 meV per atom in nine of ten, but about one magnetic run in fifty ended in another state."}, "notes": ["A learned potential took the relaxation's first steps, and DFT finished it. No distortion of lower symmetry was looked for, except any that an order of spins or orbitals brings, so the crystal may be unstable against one.", "The hull is built from a list of measured and predicted phases of these elements, in the same method. Most of those were relaxed by a learned potential and then loosely by DFT, which in a few left the potential's cell as it was.", "In our tests the cohesive energies of 22 transition metals missed by 0.4 eV per atom on average, and a compound carries its elements' errors in proportion.", "The states at the Fermi level are averaged over about 0.1 eV.", "Our list of phases has no other structure of this formula, so none was compared.", "r²SCAN puts the magnetic metals Cr, Fe and Co too low in energy beside many of their compounds, so one that has been made can seem unstable, most of all where that element is among its competing phases. In our tests, the formation energies of CoSb, Co₂P, Zr₂Co, HfCo₂, FeGe, FeSi and Cr₃Si lay about 0.1 to 0.2 eV per atom above measured ones, but those of Pt's alloys with Cr or Fe (CrPt₃, FePt, FePt₃ and Fe₃Pt) lay about as far below."], "structure": {"cell": {"a": 3.381, "b": 5.503, "c": 6.124}, "sites": [["Co", "2a", 0, 0.1878, 0], ["In", "2a", 0, 0.5357, 0.2812], ["As", "2a", 0, 0.9621, 0.6947]], "relaxed_in": "r²SCAN", "before_relaxation": {"source": "a calculated one from the Alexandria database", "space_group": "Pmn2_1", "cell": {"a": 3.374, "b": 5.651, "c": 6.151}, "sites": [["Co", "2a", 0, 0.1901, 0], ["In", "2a", 0, 0.532, 0.283], ["As", "2a", 0, 0.9639, 0.6957]]}}, "values": {"formation_energy_eV_per_atom": -0.054, "energy_above_hull_meV_per_atom": 206, "cohesive_energy_eV_per_atom": 3.39, "band_gap_eV": 0.0, "states_at_fermi_level_per_eV_per_atom": 0.39, "unenhanced_sommerfeld_coefficient_mJ_per_K2_per_mol_of_atoms": 0.91, "density_g_per_cm3": 7.25, "volume_Å3_per_atom": 18.99, "magnetic_order": "none", "dimensions_of_bonding": 3, "is_polar": true, "nearest_neighbours_Å": {"Co–As": 2.23, "Co–In": 2.57}, "neighbours": {"Co": "3 As (2 at 2.23 and 1 at 2.24 Å) and 3 In (1 at 2.57 and 2 at 2.64 Å)", "In": "3 Co (1 at 2.57 and 2 at 2.64 Å) and 4 As (2 at 3.26 and 2 at 3.28 Å) [InAs₄, all to one side, with angles of 62, 114 and 161°; 1 more As at 3.45 Å]", "As": "3 Co (2 at 2.23 and 1 at 2.24 Å) and 4 In (2 at 3.26 and 2 at 3.28 Å) [distorted AsCo₃ trigonal plane]"}, "shortest_distances_of_other_pairs_Å": {"Co–Co": 3.38, "In–In": 3.38}, "lowest_mixture_of_other_formulas": [{"formula": "InAs", "space_group": "F-43m", "share_of_atoms": 0.667, "formation_energy_eV_per_atom": -0.39, "structure_is_from": "the Materials Project"}, {"formula": "Co", "share_of_atoms": 0.333}], "energy_above_that_mixture_meV_per_atom": 206}, "notes_on_the_results": {"notes": ["Through its 3 As, Co shares edges with 2 In, and corners with 6 Co (Co–As–Co 99 to 131°) and 8 In. Through its 4 As, In shares edges with 2 Co and 4 In, and corners with 8 Co and 4 In (In–As–In 161°).", "The formation energy is relative to ferromagnetic fcc Co (lower in r²SCAN than its usual form), tetragonal In and black As (not its usual form).", "No lower state came from starting with parallel or opposed spins. The first, coarse run had moments, which died in the relaxation."]}, "run_times": {"relaxation_and_ground_state": ["The learned potential PET-OMat, first guess at the structure, which DFT may not use (6 atoms): 8 s on 4 vCPUs (AMD EPYC).", "r²SCAN single point, 9 runs (6 atoms): from 13 s (400 k-points, light settings) to 35 s (770 k-points) on 4 vCPUs (AMD EPYC), summing to 3.3 min.", "r²SCAN single point, 4 runs (12 atoms, spin-polarised, light settings): from 13 s (210 k-points) to 18 s (192 k-points) on 16 vCPUs (AMD EPYC), summing to 59 s.", "r²SCAN relaxation, 2 runs (6 atoms, 320 k-points, spin-polarised, 7 steps): 23 to 29 s each on 16 vCPUs (AMD EPYC).", "r²SCAN single point with band energies (6 atoms, 400 k-points, bands at 325 k-points): 11 s on 16 vCPUs (AMD EPYC).", "Together these used 46 vCPU-minutes."]}}